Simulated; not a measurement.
{"formula": "LaRhO3", "space_group": "Pnma", "property": "point defect", "of": {"defect": "F on O's site", "site": ["O", "8d", 0.2004, 0.5493, 0.6951]}, "method": {"name": "r²SCAN supercell at one k-point, searched from several starting structures in PBEsol, corrected for its size, and set against HSE06's band edges", "program": "VASP 6.6.1, with our DFT code for the band edges and the permittivity, and pydefect 0.10.1 for the correction", "known_error": "Twenty donors' levels were 0.15 eV from measured ones on average, but the seven deeper than 0.1 eV were 0.4 off and the worst 1.4; formation energies were 0.5 eV off for Schottky and Frenkel pairs, nearly all in halides, and a like calculation of neutral oxygen vacancies was 0.8 eV off."}, "notes": ["Charges from +1 to −1 were calculated, in a supercell of 80 atoms whose images lie 11.0 Å apart. There, at one mean-value k-point, away from Γ, VASP relaxed eleven defect structures with PBEsol, and then, with r²SCAN, the best at each charge that the defect held. A relaxation stops, often at its first step in the second functional, once it is predicted to gain under 4 meV more in the first or 8 meV in the second, and that gain is counted. One that runs out of steps may have up to 50 meV left. The size correction (after Kumagai and Oba) uses a static permittivity of 21 to 22 by axis. Of two sites it is on the one that is lowest at a charge of +1, by 0.05 eV in PBEsol. Its other charges were started only there, and on another site its levels may differ.", "F₂ and O₂ are taken as no richer than at 1000 K and 1 bar, and all else is at 0 K.", "Only the nearest neighbours are listed, so longer bonds may be left out."], "caution": "Some of these results are doubtful; see the notes after them.", "structure": {"cell": {"a": 5.751, "b": 7.904, "c": 5.516}, "sites": [["La", "4c", 0.0616, 0.25, 0.4843], ["Rh", "4a", 0, 0, 0], ["O", "4c", 0.4759, 0.25, 0.5966], ["O", "8d", 0.2004, 0.5493, 0.6951]], "relaxed_in": "r²SCAN", "starting_structure": "a measured one from the Crystallography Open Database"}, "values": {"host_band_gap_eV": 2.13, "stable_charges": [1, 0], "further_charges_may_be_stable": true, "transition_levels": [{"charges": "+1/0", "above_valence_band_eV": 1.58, "below_conduction_band_eV": 0.56}], "formation_energy_with_fermi_level_at_valence_band_top_eV": {"+1": 0.15, "0": 1.73}, "formation_energy_with_fermi_level_in_mid_gap_eV": 1.22, "growth_for_these_energies": {"favours_the_defect": "most", "chemical_potentials_from_elements_at_0_K_eV": {"F": -3.52, "O": -1.49}, "in_equilibrium_with": ["elemental Rh", "solid LaF₃ from the Materials Project"]}, "unpaired_electrons": {"+1": 0, "0": 1}, "capture_of_a_carrier": {"charge_before": 0, "captures": "hole", "zero_phonon_line_eV": 1.58, "relaxation_energy_eV": 0.32, "mean_phonon_energy_meV": 45, "huang_rhys_factor": 7.2, "classical_barrier_to_nonradiative_capture_eV": 1.21, "emission_peak_if_radiative_eV": 1.25, "emission_width_at_300_K_eV": 0.34}}, "ground_state": {"method": "r²SCAN", "program": "our DFT code", "energy_above_hull_meV_per_atom": 0, "magnetic_order": "none"}, "notes_on_the_results": {"notes": ["Aligned by the mean electrostatic potential, HSE06's valence-band top lies 1.00 eV below r²SCAN's, and its conduction-band bottom 0.32 eV above r²SCAN's, whose gap is 0.81 eV with the supercell's settings. Unless it is said below, a deep level stays put while those edges move, so its depth changes by that edge's shift.", "At a charge of +1, it has 2 Rh at 2.17 Å and 3 La at 2.54 to 2.83 Å, where O had 2 Rh at 2.07 Å and 3 La at 2.40 to 2.75 Å. At a charge of 0, with one unpaired electron and 59% of the atoms' spin on one Rh, it has 2 Rh at 2.09 to 2.24 Å and 3 La at 2.52 to 2.80 Å, where O had 2 Rh at 2.07 Å and 3 La at 2.40 to 2.75 Å.", "At a charge of 0 the defect can capture a hole from the valence-band top, which frees 1.58 eV. The atoms then move, by 1.8 amu^½ Å in mass-weighted distance, and give 0.32 eV to phonons, so the emission peaks at 1.25 eV. Of that relaxation, 0.08 eV is the correction for the cell's size, mostly for the ions' polarisation beyond it. The motion and its forces are only those within the cell. By the forces that set off that motion, the phonons' mean energy is 45 meV, and so the Huang–Rhys factor is 7.2. That makes the band 0.29 eV wide at half its height in the cold, and 0.34 eV at 300 K. The two states' parabolas cross 1.2 eV up, which is the classical barrier to capture without light. Any error in HSE06's gap passes into these energies. Stiff modes rule the phonons' mean energy, so the Huang–Rhys factor is a lower bound. In our tests in GaN, this method's emission peaks were 0.15 to 0.9 eV too low.", "At a charge of −1 the extra electrons spread widely from each of the search's usual starting structures that settled in PBEsol, whose conduction band lies too low. A DX centre isn't ruled out.", "These numbers aren't settled, and are only for information. With the Fermi level at the valence-band top, the formation energy came out at 4.50 eV at a charge of −1.", "The remaining notes are on the crystal's structure and ground state.", "Learned potentials relaxed some other structures of this formula and put them higher, and DFT didn't calculate them, so one may still be lower.", "In our tests on compounds of Rh, Ir, Pd, Pt or Au with oxygen or a halogen, so narrow a gap in r²SCAN was typically 45 to 65% narrower than HSE06's, which may itself be too wide."]}, "run_times": {"this_property": ["Our DFT code, r²SCAN single point (20 atoms, 36 k-points): 9 s on 4 vCPUs (AMD EPYC).", "Our DFT code, HSE06 single point with band energies (20 atoms, 64 k-points, bands at 1 k-point): 3.4 min on 16 vCPUs (AMD EPYC).", "Our DFT code, r²SCAN single point with band energies (20 atoms, 90 k-points, bands at 4 k-points): 16 s on 4 vCPUs (AMD EPYC).", "Our DFT code, r²SCAN DFPT Γ-point phonons, permittivity and Born charges with their ground state (20 atoms, 96 k-points, further k-points of its own for the field's response): 2.0 min on 16 vCPUs (AMD EPYC).", "pydefect, finite-size charge corrections, 16 runs: 2 to 4 s each on 4 vCPUs (AMD EPYC), summing to 41 s.", "Its runs, timed or not, include those on the perfect crystal, and any on an element, but not those behind its hull of competing phases."]}}